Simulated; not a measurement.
{"formula": "Cr2MnCo", "space_group": "F-43m", "property": "magnetocrystalline anisotropy and orbital moments", "method": {"name": "r²SCAN with spin–orbit coupling, by second variation with a local stand-in for r²SCAN's exchange–correlation kernel in the spins' response", "program": "dft", "known_error": "We haven't tested its orbital moments against measurements."}, "notes": ["Orbital moments are means over a site's atoms, within atomic spheres, in second variation, and positive where parallel to the atom's spin.", "The finest k-mesh has 729 points, with 41 empty bands and a smearing of 0.1 eV.", "The remaining notes are on the crystal's structure and ground state.", "r²SCAN puts the magnetic metals Cr, Fe and Co too low in energy beside many of their compounds, so one that has been made can seem unstable, most of all where that element is among its competing phases.", "r²SCAN can give a metal moments that are too large, or that the real one lacks, and can choose the wrong order.", "r²SCAN's large moments on Cr made several metals' volumes over 5% too large in our tests."], "structure": {"cell": {"a": 5.842}, "sites": [["Cr", "4a", 0, 0, 0], ["Cr", "4c", 0.25, 0.25, 0.25], ["Mn", "4b", 0.5, 0.5, 0.5], ["Co", "4d", 0.75, 0.75, 0.75]], "relaxed_in": "r²SCAN", "starting_structure": "a calculated one from the Open Quantum Materials Database"}, "values": {"anisotropy_constant_MJ_per_m3": null, "spin_magnetisation_T": 0.95, "orbital_moments_μB": {"spins along a": {"Cr1": -0.014, "Cr2": -0.011, "Mn": 0.006, "Co": 0.029}}}, "ground_state": {"method": "r²SCAN", "program": "dft", "energy_above_hull_meV_per_atom": 120, "magnetic_order": "ferrimagnetic"}, "notes_on_the_results": {"notes": ["In the calculated order, spins are opposed in all of the Cr1–Cr2 pairs at 2.53 Å and in all of the Cr2–Mn pairs at 2.53 Å. An element's sites are numbered as they come in the structure. The real crystal's pattern can be another.", "Spin–orbit coupling is added to the collinear state by second variation. In r²SCAN the spin moments within atomic spheres are Cr1 2.49, Cr2 −2.68, Mn 3.25, Co 1.26 μB.", "The crystal and its order are cubic, so to second order in the coupling no direction is favoured. The fourth-order constant that is left isn't calculated. In a metal it is usually some hundredths of a MJ/m³, but can be much more where an atom has a large orbital moment."]}, "run_times": {"this_property": ["r²SCAN single point with force-theorem magnetic anisotropy (4 atoms, 9×9×9 k-mesh, spin-polarised): 44 s on 4 vCPUs (Intel Xeon)."]}}